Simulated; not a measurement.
{"formula": "IrHCl6", "space_group": "C2/m", "property": "electric field gradients and quadrupole couplings", "method": {"name": "r²SCAN+rVV10", "program": "dft", "known_error": "These runs use the DFT code's usual PAW data, as the ground state did."}, "notes": ["The gradients are for atoms at rest. Vzz is the tensor's principal value of largest size. A coupling is the size of eQVzz/h, for the isotope's tabulated quadrupole moment Q (Stone, IAEA, INDC(NDS)-0833, 2021). A site's number counts its element's sites in the structure's order.", "Spin–orbit coupling is left out, which can move the gradients at and beside Ir. In our tests it moved some heavy elements' by next to nothing, and Bi's in Bi₂Se₃ by over half.", "The gradients are those of the magnetic state, whose order, uneven filling of the orbitals or slight distortion can give a site a gradient or an asymmetry that the structure's symmetry forbids. Where it makes a site's atoms differ, the largest is given. An NQR line leaves out the hyperfine field of that order, which would split it.", "Our tests had no ²H.", "The gradient at Ir depends on how its open d shell is filled, which spin–orbit coupling, left out here, can change. In our tests on four salts of Fe with nearly degenerate d orbitals, the splittings were mostly 1.6 to 3 times too large.", "The remaining notes are on the crystal's structure and ground state.", "The ground state's two gaps alone don't show whether spin–orbit coupling has inverted the bands.", "Without a U, r²SCAN+rVV10 can turn an insulating oxide or halide with moments into a metal.", "The magnetic orders were compared without spin–orbit coupling, which is strong on Ir, and can change which is lowest.", "r²SCAN+rVV10 can give a metal moments that are too large, or that the real one lacks, and can choose the wrong order."], "caution": "Some of these results are doubtful; see the notes after them.", "structure": {"cell": {"a": 6.093, "b": 10.296, "c": 5.979, "beta": 113.24}, "sites": [["Ir", "2a", 0, 0, 0], ["H", "2c", 0, 0, 0.5], ["Cl", "4i", 0.216, 0, 0.751], ["Cl", "8j", 0.2456, 0.1575, 0.2373]], "relaxed_in": "r²SCAN+rVV10", "starting_structure": "a calculated one from the Alexandria database"}, "values": {"sites": {"Ir": {"Vzz_1e21_V_per_m2": -18.5, "asymmetry": 0.71, "Vzz_axis": "at 45° to its shortest bond (to Cl)", "isotope": "191Ir", "quadrupole_coupling_size_MHz": 365, "highest_NQR_line_MHz": 197}, "H": {"Vzz_1e21_V_per_m2": 0.47, "asymmetry": 0.47, "isotope": "2H", "quadrupole_coupling_size_MHz": 0.033, "highest_NQR_line_MHz": 0.028}, "Cl1": {"Vzz_1e21_V_per_m2": -20.1, "asymmetry": 0.84, "isotope": "35Cl", "quadrupole_coupling_size_MHz": 39.7, "highest_NQR_line_MHz": 22.0}, "Cl2": {"Vzz_1e21_V_per_m2": 20.1, "asymmetry": 0.12, "isotope": "35Cl", "quadrupole_coupling_size_MHz": 39.7, "highest_NQR_line_MHz": 19.9}}}, "ground_state": {"method": "r²SCAN+rVV10", "program": "dft", "energy_above_hull_meV_per_atom": 40, "magnetic_order": "antiferromagnetic", "kind_of_order_is_decided_in_this_method": false}, "notes_on_the_results": {"notes": ["By Löwdin's projections in the DFT code, Ir's d orbitals hold 7.28 electrons, and dxy + dx²−y² − (dxz + dyz)/2 − dz² is −0.13, with z along the axis of Vzz. These counts move charge from anions to cations, so they compare only between sites with like neighbours, and to about 0.03 electron. A positive imbalance makes Vzz more positive, but uneven p orbitals, which aren't counted, often outweigh it.", "The gradient at Ir is less sure than the known error says.", "At H, Cl1 and Cl2, a coarser mesh of k-points may change the gradient by up to a quarter, or by 0.04 × 10²¹ V/m² where it is small.", "Where the asymmetry is near 1, Vzz's sign and axis say little.", "The remaining notes are on the crystal's structure and ground state.", "The magnetic order is undecided, since the lowest states are too close to rank with confidence.", "By the formula's charges, its Ir has four 5d electrons, and in an octahedron spin–orbit coupling usually leaves such an ion with no moment (J = 0). So the real crystal may well have no moments on Ir, and no order of them. In our tests K₂OsBr₆ and Ba₂YIrO₆ kept their moments even with the coupling, though both are really non-magnetic (Warzanowski et al., doi:10.1103/PhysRevB.108.125120, 2023; and Hammerath et al., arXiv:1707.06027, 2017)."]}, "run_times": {"this_property": ["r²SCAN+rVV10 single point with electric field gradients (16 atoms, 600 k-points, spin-polarised): 42 s on 16 vCPUs (Intel Xeon).", "r²SCAN+rVV10 single point with electric field gradients on a coarser k-mesh as a check (16 atoms, 288 k-points, spin-polarised): 28 s on 16 vCPUs (Intel Xeon).", "r²SCAN+rVV10 single point (16 atoms, 324 k-points, spin-polarised): 71 s on 16 vCPUs (Intel Xeon).", "Together these used 38 vCPU-minutes."]}}